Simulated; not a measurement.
{"material": "amorphous SiO₂/largely crystalline HfO₂ with an oxide layer of 75% Ba and 25% Rb", "family": "dipole layers between amorphous silica and largely crystalline hafnia", "design": {"dopant": "Ba", "codopant": "Rb", "share": 25}, "added_cations_1e14_per_cm2": {"Ba": 5.44, "Rb": 1.81}, "method": "Learned potentials made this structure. NEP89 quenched the two films, and PET-MAD relaxed them, and then, with every mass set to 25 u, melted the middle of the stack at 5000 K, held it at 3200 K for 4.5 ps, cooled it to 1400 K in 9 ps and then to 100 K, and relaxed it. r²SCAN at 500 eV (PAW, Γ point, dipole correction) then relaxed it for up to 12 steps, towards 0.12 eV/Å. Atoms tagged 0 stayed where the potentials put them, and those tagged 2 moved as one body. The undoped stacks' and crystalline oxides' values were calculated beforehand in the DFT code, with the same PAW files. A threshold shift is the vacuum step of a blank, which is the same stack with a layer of HfO₂, less this stack's.", "check_against_measurements": "This method missed its check: for six elements, differences between mean shifts were 0.32 V off, where 0.25 was allowed and predicting no change gives 0.44. That supports a large change's direction, and not its size. The other quantities are unchecked. No measured shift was compared for Ba. No measured shift was compared for Rb.", "limits": "There is no silicon channel, gate metal or fixed charge, and the layer was put at the interface by hand. The potentials have no explicit long-range electrostatics. PET-MAD's energies favour large dipoles more than r²SCAN's do, so it probably exaggerates differences between layers. The slab's free faces can set its gap. The melt's height is fixed by an assumed volume for each oxide, which the added thickness mostly repeats.", "note": "This is one small glass. Its step scatters from glass to glass by 0.6 to 1.2 V, depending on the layer, so only the mean of many is a prediction. A state's shares are as the DFT code divides it among the atoms, and another division would give other shares.", "zero_of_the_shifts": "The blank only adds HfO₂ to HfO₂, which should shift nothing, yet its vacuum step lies 0.26 ± 0.05 V from that of the stack with no layer, for an unknown cause. So the zero of these shifts is unsure by about that much, and those from the blank were mostly more negative than the measured ones.", "threshold_shift_of_all_cells_V": {"mean": -1.419, "standard_error": 0.091, "cells": 123, "mean_from_the_stack_with_no_layer": -1.155}, "r2SCAN": {"vacuum_step_hafnia_less_silica_eV": 1.813, "slab_gap_eV": 0.805, "highest_filled_state_shares": {"O": 0.95, "Si": 0.0, "Hf": 0.05, "Ba": 0.0, "Rb": 0.0}, "lowest_empty_state_shares": {"O": 0.47, "Si": 0.53, "Hf": 0.0, "Ba": 0.0, "Rb": 0.0}, "threshold_shift_V": -2.82, "largest_force_left_eV_per_angstrom": 0.173, "dopants": {"Ba": {"effective_coordination_number": 5.06, "oxygen_bond_angstrom": 2.667, "share_of_its_oxygens_on_Si": 0.52, "share_of_its_oxygens_on_Hf": 0.56}, "Rb": {"effective_coordination_number": 5.26, "oxygen_bond_angstrom": 2.933, "share_of_its_oxygens_on_Si": 0.62, "share_of_its_oxygens_on_Hf": 0.46}}, "Si_O_Si_bridges": 43, "oxygens_on_one_Si": 9, "O_O_bonds": 0}, "structure_from_the_learned_potentials": {"cell_angstrom": [10.5, 10.5, 30.0], "elements": "O Si O Si O O O O O O Si O Si O O O O Si O Si O O O Si O O Si O O O O Si Si Si O O Si O Si O O O O O O O Si Si Si O Si O Si Si O Si O O O O Si O Si Si O O O O O O Si O O Hf O O Hf Hf Hf Hf O Hf O O Hf O Hf Hf Hf Hf O Hf O O O Hf O O Hf Hf O O O O O O O O O O O Hf Hf O O O O O Hf O Hf Hf O Hf Hf O O O Hf O O O O O O O Hf O O O O O O O Ba Ba Rb O Ba Ba Ba O O Ba O O Rb O O", "tags": "011100111010010010100100011001100000111000110001110100000111101111111011211212222112122221111221122112222122121211212221211211122221121111121211111111111111111", "positions_angstrom": [[3.092, 1.121, 7.843], [0.893, 9.301, 10.671], [4.372, 5.901, 10.666], [6.668, 9.889, 11.187], [2.183, 6.984, 6.052], [3.866, 6.94, 8.093], [1.737, 2.086, 9.954], [10.135, 8.479, 9.889], [2.699, 2.396, 12.558], [9.058, 6.115, 8.761], [4.016, 3.009, 13.433], [5.565, 9.463, 7.685], [1.804, 0.98, 8.809], [0.077, 6.165, 10.845], [3.583, 2.873, 6.029], [0.832, 9.074, 6.691], [8.764, 1.443, 10.548], [8.568, 6.41, 7.251], [1.85, 10.043, 9.572], [7.041, 9.083, 8.246], [3.903, 4.361, 8.326], [1.705, 8.377, 11.644], [1.005, 6.893, 8.364], [4.42, 4.039, 6.812], [9.868, 6.897, 6.362], [5.718, 9.028, 12.138], [5.629, 2.314, 11.141], [9.535, 0.22, 5.682], [8.294, 2.97, 8.312], [9.484, 1.49, 13.293], [4.115, 9.343, 14.336], [8.001, 0.454, 6.215], [0.483, 0.132, 6.417], [3.167, 1.306, 6.238], [6.786, 10.088, 5.477], [8.024, 4.979, 6.628], [6.591, 7.109, 15.876], [9.55, 3.846, 10.447], [0.156, 4.602, 11.335], [7.524, 7.674, 7.493], [7.779, 2.079, 6.037], [0.487, 0.898, 7.864], [6.989, 8.991, 9.854], [1.783, 4.312, 10.988], [7.997, 10.326, 7.744], [5.934, 3.531, 7.019], [3.774, 6.914, 6.448], [8.359, 2.873, 9.94], [2.627, 2.904, 11.001], [3.742, 2.77, 14.954], [7.532, 3.424, 6.96], [8.127, 6.474, 15.682], [3.947, 5.738, 9.199], [5.308, 9.598, 6.088], [4.627, 8.132, 5.737], [0.841, 7.464, 6.84], [4.285, 0.281, 5.67], [4.027, 4.595, 12.948], [5.917, 0.765, 10.768], [0.126, 10.446, 11.536], [9.25, 0.71, 11.944], [4.343, 5.45, 5.984], [10.299, 6.928, 9.461], [5.13, 8.445, 13.551], [6.846, 3.196, 10.522], [4.394, 7.067, 13.001], [4.199, 2.875, 10.53], [6.54, 5.57, 12.283], [8.048, 10.045, 12.043], [1.712, 0.873, 5.606], [5.001, 5.741, 12.292], [5.407, 2.408, 12.765], [3.672, 3.154, 22.516], [6.412, 8.348, 19.082], [5.066, 1.49, 20.492], [8.873, 8.4, 24.47], [1.323, 8.497, 19.112], [10.169, 3.149, 24.099], [2.258, 8.402, 22.998], [4.921, 3.15, 24.1], [6.393, 10.15, 22.708], [6.588, 1.511, 19.016], [5.333, 10.171, 18.807], [8.922, 6.649, 22.513], [9.088, 10.043, 20.392], [8.872, 1.402, 24.47], [10.169, 6.649, 24.098], [10.171, 10.148, 24.099], [7.506, 1.4, 22.995], [9.158, 3.335, 20.4], [5.294, 3.322, 18.676], [3.773, 3.163, 20.331], [2.676, 2.932, 18.62], [8.921, 10.148, 22.513], [3.624, 8.402, 24.474], [6.414, 4.924, 19.324], [0.054, 10.226, 19.021], [3.623, 4.906, 24.475], [2.257, 4.903, 22.999], [3.745, 6.606, 20.377], [5.031, 4.866, 20.727], [0.814, 4.9, 24.521], [3.623, 1.403, 24.473], [8.873, 4.901, 24.471], [1.144, 6.652, 22.71], [10.136, 5.025, 20.004], [8.923, 3.15, 22.512], [6.066, 8.399, 24.519], [10.276, 8.189, 20.412], [6.395, 3.149, 22.71], [5.519, 5.936, 15.931], [4.921, 10.149, 24.1], [10.107, 6.764, 16.097], [0.13, 8.0, 17.481], [6.065, 1.399, 24.521], [10.49, 2.096, 19.851], [1.144, 3.15, 22.711], [1.144, 10.152, 22.71], [7.508, 4.9, 22.995], [2.532, 1.351, 20.816], [2.256, 1.401, 22.999], [9.063, 6.59, 20.419], [2.474, 8.464, 20.876], [7.506, 8.4, 22.996], [3.948, 10.214, 20.37], [6.786, 1.297, 17.044], [4.973, 8.372, 20.54], [3.672, 10.151, 22.515], [4.92, 6.649, 24.099], [6.393, 6.649, 22.708], [3.673, 6.652, 22.515], [0.929, 5.366, 15.759], [7.936, 1.353, 20.783], [0.815, 8.4, 24.523], [5.197, 6.519, 18.815], [6.537, 8.307, 16.968], [1.405, 1.37, 18.706], [7.7, 4.954, 20.945], [10.388, 7.83, 14.511], [0.815, 1.399, 24.523], [2.577, 4.885, 20.889], [6.065, 4.898, 24.521], [7.729, 8.425, 20.847], [2.641, 10.112, 18.708], [9.042, 10.327, 16.72], [4.532, 0.3, 16.471], [1.553, 10.149, 13.928], [7.826, 10.034, 18.881], [0.698, 2.951, 14.827], [3.365, 5.045, 17.111], [1.834, 6.572, 13.345], [7.818, 3.296, 18.91], [10.434, 4.664, 12.893], [8.469, 7.146, 12.826], [0.786, 1.36, 16.801], [2.486, 6.879, 18.787], [6.929, 3.577, 15.494], [6.453, 7.969, 14.395], [7.761, 6.61, 18.896]]}, "structure_after_r2SCAN": {"cell_angstrom": [10.5, 10.5, 30.0], "elements": "O Si O Si O O O O O O Si O Si O O O O Si O Si O O O Si O O Si O O O O Si Si Si O O Si O Si O O O O O O O Si Si Si O Si O Si Si O Si O O O O Si O Si Si O O O O O O Si O O Hf O O Hf Hf Hf Hf O Hf O O Hf O Hf Hf Hf Hf O Hf O O O Hf O O Hf Hf O O O O O O O O O O O Hf Hf O O O O O Hf O Hf Hf O Hf Hf O O O Hf O O O O O O O Hf O O O O O O O Ba Ba Rb O Ba Ba Ba O O Ba O O Rb O O", "tags": "011100111010010010100100011001100000111000110001110100000111101111111011211212222112122221111221122112222122121211212221211211122221121111121211111111111111111", "positions_angstrom": [[3.092, 1.121, 7.843], [0.913, 9.272, 10.692], [4.742, 5.94, 10.5], [6.692, 10.027, 11.102], [2.183, 6.984, 6.052], [3.866, 6.94, 8.093], [1.873, 2.158, 9.883], [10.125, 8.498, 9.875], [2.894, 2.587, 12.294], [9.058, 6.115, 8.761], [4.161, 3.13, 13.25], [5.565, 9.463, 7.685], [1.804, 0.98, 8.809], [0.152, 6.185, 10.807], [3.583, 2.873, 6.029], [0.832, 9.074, 6.691], [9.001, 1.51, 10.529], [8.568, 6.41, 7.251], [1.824, 10.069, 9.589], [7.041, 9.083, 8.246], [3.903, 4.361, 8.326], [1.753, 8.282, 11.557], [1.005, 6.893, 8.364], [4.42, 4.039, 6.812], [9.868, 6.897, 6.362], [5.573, 9.419, 12.038], [5.868, 2.435, 11.028], [9.535, 0.22, 5.682], [8.294, 2.97, 8.312], [9.519, 1.5, 13.312], [3.996, 9.272, 14.243], [8.001, 0.454, 6.215], [0.483, 0.132, 6.417], [3.167, 1.306, 6.238], [6.786, 10.088, 5.477], [8.024, 4.979, 6.628], [6.596, 7.337, 15.62], [9.923, 3.843, 10.204], [0.546, 4.631, 11.073], [7.524, 7.674, 7.493], [7.779, 2.079, 6.037], [0.487, 0.898, 7.864], [7.0, 9.001, 9.848], [2.194, 4.542, 10.465], [7.997, 10.326, 7.744], [5.934, 3.531, 7.019], [3.774, 6.914, 6.448], [8.598, 2.938, 9.921], [2.907, 3.041, 10.74], [3.827, 2.886, 14.757], [7.532, 3.424, 6.96], [8.119, 6.675, 15.446], [3.947, 5.738, 9.199], [5.308, 9.598, 6.088], [4.627, 8.132, 5.737], [0.841, 7.464, 6.84], [4.285, 0.281, 5.67], [4.257, 4.71, 12.782], [6.164, 0.932, 10.508], [0.157, 10.361, 11.624], [9.326, 0.74, 11.951], [4.343, 5.45, 5.984], [10.297, 6.95, 9.454], [5.11, 8.596, 13.375], [7.149, 3.338, 10.593], [4.539, 7.204, 12.713], [4.475, 2.942, 10.311], [6.776, 5.715, 12.238], [8.062, 10.137, 11.972], [1.712, 0.873, 5.606], [5.237, 5.864, 12.156], [5.55, 2.465, 12.628], [3.761, 3.336, 22.261], [6.509, 8.519, 18.855], [5.156, 1.687, 20.244], [8.962, 8.582, 24.215], [1.425, 8.684, 18.887], [10.259, 3.331, 23.843], [2.347, 8.584, 22.742], [5.011, 3.332, 23.845], [6.482, 10.332, 22.453], [6.674, 1.701, 18.797], [5.452, 10.352, 18.603], [9.011, 6.83, 22.257], [9.171, 10.194, 20.154], [8.961, 1.584, 24.215], [10.258, 6.831, 23.843], [10.26, 10.33, 23.844], [7.596, 1.581, 22.74], [9.244, 3.527, 20.14], [5.387, 3.523, 18.409], [3.86, 3.354, 20.085], [2.784, 3.09, 18.346], [9.011, 10.33, 22.258], [3.713, 8.584, 24.218], [6.51, 5.107, 19.078], [0.175, 10.42, 18.846], [3.712, 5.088, 24.219], [2.346, 5.084, 22.744], [3.84, 6.788, 20.136], [5.128, 5.047, 20.473], [0.903, 5.082, 24.265], [3.712, 1.585, 24.218], [8.962, 5.083, 24.216], [1.234, 6.833, 22.454], [10.216, 5.214, 19.699], [9.012, 3.332, 22.257], [6.155, 8.581, 24.263], [10.367, 8.35, 20.159], [6.484, 3.331, 22.454], [5.476, 6.21, 15.593], [5.01, 10.331, 23.844], [10.086, 6.881, 16.01], [0.212, 8.207, 17.239], [6.154, 1.581, 24.266], [10.579, 2.35, 19.501], [1.233, 3.332, 22.456], [1.233, 10.334, 22.455], [7.597, 5.081, 22.74], [2.61, 1.521, 20.533], [2.346, 1.583, 22.744], [9.153, 6.762, 20.17], [2.571, 8.655, 20.619], [7.596, 8.582, 22.74], [4.045, 10.386, 20.139], [6.858, 1.455, 16.815], [5.074, 8.545, 20.299], [3.761, 10.333, 22.26], [5.01, 6.831, 23.843], [6.482, 6.831, 22.453], [3.762, 6.834, 22.259], [0.896, 5.481, 15.65], [8.037, 1.534, 20.496], [0.904, 8.582, 24.267], [5.297, 6.698, 18.56], [6.555, 8.523, 16.716], [1.532, 1.524, 18.5], [7.795, 5.143, 20.678], [10.456, 7.864, 14.384], [0.904, 1.581, 24.267], [2.671, 5.068, 20.599], [6.154, 5.08, 24.265], [7.814, 8.584, 20.582], [2.771, 10.264, 18.447], [9.101, 10.531, 16.499], [4.616, 0.366, 16.298], [1.497, 10.19, 14.107], [7.939, 10.178, 18.622], [0.859, 3.048, 14.78], [3.44, 5.216, 16.97], [2.054, 6.656, 13.454], [7.914, 3.49, 18.628], [11.123, 4.451, 12.614], [8.599, 7.394, 12.731], [0.944, 1.391, 16.567], [2.595, 7.088, 18.524], [6.933, 3.792, 15.462], [6.502, 8.236, 14.152], [7.887, 6.791, 18.591]]}, "run_times": ["melt and quench of 2 cells with the learned potential PET-MAD, 64 runs (159 atoms): 1,761 to 6,635 s each on 4 vCPUs (AMD EPYC, Intel Xeon).", "r²SCAN relaxation, 123 runs (159 atoms): 126 to 4,817 s each on 16 vCPUs (AMD EPYC, Intel Xeon).", "HSE06 single point, 4 runs (159 atoms): 655 to 1,001 s each on 16 vCPUs (Intel Xeon)."]}